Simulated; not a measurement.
{"formula": "Na6O(SeO4)2", "space_group": "Fm-3m", "property": "refractive index and optical absorption", "method": {"name": "r²SCAN by independent particles, moved to HSE06's gap, without excitons, local fields, phonons or spin–orbit coupling", "program": "dft", "known_error": "In our tests on 54 crystals with direct gaps over 1.2 eV, it missed the refractive index measured below the gap by 3% on average, while Abbe numbers were about a quarter too high, and absorption near the edge was often only half the measured."}, "notes": ["The onsets share the error of HSE06's gap. In our tests on 150 semiconductors to which it gave 1 to 4 eV, HSE06 missed the measured gap by 0.3 eV on average, and was up to about 1 eV too narrow in ionic ones.", "The remaining notes are on the crystal's structure and ground state.", "The gap in r²SCAN is typically 20 to 30% too narrow, by our tests."], "caution": "The crystal's structure or ground state is in some doubt; see the notes after the results.", "structure": {"cell": {"a": 9.894}, "sites": [["Na", "24e", 0.2369, 0, 0], ["Se", "8c", 0.25, 0.25, 0.25], ["O", "4a", 0, 0, 0], ["O", "32f", 0.346, 0.346, 0.346]], "relaxed_in": "r²SCAN", "starting_structure": "a calculated one from the Open Quantum Materials Database"}, "values": {"refractive_index_at_long_wavelengths": 1.6, "electronic_permittivity": 2.55, "refractive_index_at_589_nm": 1.62, "abbe_number": 31, "onset_of_direct_absorption_at_1_per_μm_eV": 3.36, "onset_above_band_gap_eV": 0.05, "onset_of_direct_absorption_at_10_per_μm_eV": 6.2, "direct_absorption_at_589_nm_per_μm": 0, "efficiency_of_an_ideal_solar_cell_0.5_μm_thick_by_direct_absorption_percent": 1.8}, "ground_state": {"method": "r²SCAN", "program": "dft", "energy_above_hull_meV_per_atom": 14, "magnetic_order": "none"}, "notes_on_the_results": {"notes": ["Every transition is moved up by 1.10 eV, which makes the least direct gap 3.32 eV, as in HSE06. That is also its band gap, to within 0.02 eV.", "The transition across r²SCAN's least direct gap, at Γ, is weak: its Kane energy 2|p|²/m is 0.59 eV, as a mean over polarisations. That is summed over the 3 transitions within about 0.03 eV of the lowest. The first transition at that point whose mean Kane energy is 1 eV or more lies 2.33 eV higher.", "Up to 10 eV, the mean ε₂, smoothed by 0.1 eV, has 5 peaks, of which the lowest in energy and the most prominent are 0.25 at 5.1 eV, 1.3 at 6.4 eV, 2.6 at 8.1 eV and 2.0 at 9.2 eV.", "The remaining notes are on the crystal's structure and ground state.", "Another structure of this formula, one from the Materials Project in space group Pnma, lies 11 meV per atom below the crystal."]}, "run_times": {"this_property": ["HSE06 single point with band energies (17 atoms, 4×4×4 k-mesh, bands at 1 k-point): 29 s on 16 vCPUs (Intel Xeon).", "r²SCAN single point with independent-particle optics (17 atoms, 4×4×4 k-mesh, 122 bands, k·p interpolation between the k-points): 17 s on 4 vCPUs (AMD EPYC).", "r²SCAN single point with independent-particle optics (17 atoms, 4×4×4 k-mesh, 1 k-point for the optics, 25 empty bands): 6 s on 4 vCPUs (AMD EPYC).", "Together these used 9.3 vCPU-minutes."]}}